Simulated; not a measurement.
{"formula": "ZnInGaTeS3", "space_group": "P1", "property": "refractive index and optical absorption", "method": {"name": "r²SCAN+rVV10 by independent particles, moved to HSE06's gap, without excitons, local fields, phonons or spin–orbit coupling", "program": "dft", "known_error": "In our tests on 54 crystals with direct gaps over 1.2 eV, it missed the refractive index measured below the gap by 3% on average, while Abbe numbers were about a quarter too high, and absorption near the edge was often only half the measured."}, "notes": ["If p, d or f levels of Te form a band edge, spin–orbit coupling mixes them, which can shrink the spread between polarisations.", "The onsets share the error of HSE06's gap. In our tests on 150 semiconductors to which it gave 1 to 4 eV, HSE06 missed the measured gap by 0.3 eV on average, and was up to about 1 eV too narrow in ionic ones.", "The remaining notes are on the crystal's structure and ground state.", "The gap in r²SCAN+rVV10 is typically 20 to 30% too narrow, by our tests."], "caution": "Some of these results are doubtful; see the notes after them.", "values": {"refractive_index_at_long_wavelengths": 2.51, "electronic_permittivity": 6.28, "refractive_index_at_589_nm": 2.7, "refractive_index_at_589_nm_by_polarisation": {"at 38° from a": 2.67, "at 35° from c": 2.69, "at 35° from b": 2.73}, "birefringence_at_long_wavelengths": 0.052, "birefringence_at_589_nm": 0.066, "abbe_number": null, "onset_of_direct_absorption_at_1_per_μm_eV": 2.61, "onset_above_band_gap_eV": 0.18, "onset_of_direct_absorption_at_10_per_μm_eV": 3.32, "direct_absorption_at_589_nm_per_μm": 0, "efficiency_of_an_ideal_solar_cell_0.5_μm_thick_by_direct_absorption_percent": 10.7}, "structure": {"cell": {"a": 5.664, "b": 5.676, "c": 6.558, "alpha": 113.24, "beta": 113.09, "gamma": 92.3}, "sites": [["Zn", "1a", 0, 0, 0], ["In", "1a", 0.4849, 0.5231, 0.0073], ["Ga", "1a", 0.2627, 0.7867, 0.5229], ["Te", "1a", 0.8796, 0.3762, 0.3075], ["S", "1a", 0.116, 0.1196, 0.7438], ["S", "1a", 0.3606, 0.9047, 0.2647], ["S", "1a", 0.6156, 0.6595, 0.743]], "relaxed_in": "r²SCAN+rVV10", "starting_structure": "a calculated one from the Open Quantum Materials Database"}, "ground_state": {"method": "r²SCAN+rVV10", "program": "dft", "energy_above_hull_meV_per_atom": 49, "magnetic_order": "none"}, "notes_on_the_results": {"notes": ["Every transition is moved up by 0.51 eV, which makes the least direct gap 2.43 eV, as in HSE06. That is also its band gap.", "The transition across r²SCAN+rVV10's least direct gap, at Γ, is allowed: its Kane energy 2|p|²/m is 2.24 eV, as a mean over polarisations.", "Some polarisation reaches 1 per μm at 2.45 eV, and at 2.81 eV all of them do, a spread of 0.36 eV. The first polarisation lies at 27° from c and the last at 48° from a, 82° apart.", "Up to 9 eV, the mean ε₂, smoothed, has a peak of 11 at 6.1 eV.", "The mean index rises by 0.2003 from 656 to 486 nm, for an Abbe number of 8.5, which doesn't count, since the crystal absorbs at or near those wavelengths.", "Sunlight (AM1.5G) offers 7.1 mA/cm² above the band gap of 2.43 eV, of which a film 500 nm thick on a mirror, with no reflection at its front, absorbs 5.5. With only the radiative loss of a perfect absorber with that gap, a film's efficiency would be 10.7%.", "Spin–orbit coupling, which is left out, narrows the least direct gap by 0.07 eV, and may move the onsets by as much."]}, "run_times": {"this_property": ["HSE06 single point with band energies (7 atoms, 4×4×4 k-mesh, bands at 1 k-point): 27 s on 16 vCPUs (AMD EPYC).", "r²SCAN+rVV10 single point with independent-particle optics, 2 runs (7 atoms, 100 k-points): 38 s (1 k-point for the optics, 13 empty bands) and 7.2 min (33 empty bands) on 4 vCPUs (AMD EPYC).", "Together these used 39 vCPU-minutes."]}}